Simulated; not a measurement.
{"material": "amorphous SiO₂/largely crystalline HfO₂ with an oxide layer of 50% Li and 50% Sn, at 3.6×10¹⁴ cations/cm²", "family": "thinner and thicker dipole layers between amorphous silica and largely crystalline hafnia", "design": {"dopant": "Sn", "codopant": "Li", "share": 50, "cations": 4}, "added_cations_1e14_per_cm2": {"Li": 1.81, "Sn": 1.81}, "method": "Learned potentials made this structure. NEP89 quenched the two films, and PET-MAD relaxed them, and then, with every mass set to 25 u, melted the middle of the stack at 5000 K, held it at 3200 K for 4.5 ps, cooled it to 1400 K in 9 ps and then to 100 K, and relaxed it. r²SCAN at 500 eV (PAW, Γ point, dipole correction) then relaxed it for up to 12 steps, towards 0.12 eV/Å. Atoms tagged 0 stayed where the potentials put them, and those tagged 2 moved as one body. The undoped stacks' and crystalline oxides' values were calculated beforehand in the DFT code, with the same PAW files. A threshold shift is the vacuum step of a blank, which is the same stack with a layer of HfO₂, less this stack's. The blank's layer has as many cations as this one. What HSE06 adds to the blank is taken from a blank with eight. No cell was tested for whether bonds still join the silica to the hafnia.", "check_against_measurements": "At this dose the method failed its check. With La, Al and Y, mean shifts from the blank were 0.165 V off, where predicting no shift gives 0.166, though the three came out in the measured order. From the stack with no layer, which wasn't the check's zero, they were 0.05 V off. The measured values were interpolated or scaled from other doses, and the other elements and quantities are unchecked at this one. No measured shift was compared for Li. No measured shift was compared for Sn.", "limits": "There is no silicon channel, gate metal or fixed charge, and the layer was put at the interface by hand. The potentials have no explicit long-range electrostatics. PET-MAD's energies favour large dipoles more than r²SCAN's do, so it probably exaggerates differences between layers. The slab's free faces can set its gap. The melt's height is fixed by an assumed volume for each oxide, which the added thickness mostly repeats.", "note": "This is one small glass. Its step scatters from glass to glass by 0.6 to 1.2 V, depending on the layer, so only the mean of many is a prediction. A state's shares are as the DFT code divides it among the atoms, and another division would give other shares.", "zero_of_the_shifts": "The blank only adds HfO₂ to HfO₂, which should shift nothing, yet its vacuum step lies 0.21 ± 0.05 V from that of the stack with no layer, for an unknown cause. So the zero of these shifts is unsure by about that much, and those from the blank were mostly more negative than the measured ones.", "threshold_shift_of_all_cells_V": {"mean": -0.306, "standard_error": 0.077, "cells": 124, "mean_from_the_stack_with_no_layer": -0.094}, "r2SCAN": {"vacuum_step_hafnia_less_silica_eV": -2.661, "slab_gap_eV": 2.707, "highest_filled_state_shares": {"O": 0.93, "Si": 0.04, "Hf": 0.01, "Sn": 0.0, "Li": 0.02}, "lowest_empty_state_shares": {"O": 0.54, "Si": 0.02, "Hf": 0.09, "Sn": 0.34, "Li": 0.0}, "threshold_shift_V": 0.843, "largest_force_left_eV_per_angstrom": 0.201, "dopants": {"Li": {"effective_coordination_number": 2.29, "oxygen_bond_angstrom": 1.907, "share_of_its_oxygens_on_Si": 0.83, "share_of_its_oxygens_on_Hf": 0.67}, "Sn": {"effective_coordination_number": 4.54, "oxygen_bond_angstrom": 1.992, "share_of_its_oxygens_on_Si": 0.67, "share_of_its_oxygens_on_Hf": 0.56}}, "Si_O_Si_bridges": 40, "oxygens_on_one_Si": 16, "O_O_bonds": 0}, "structure_from_the_learned_potentials": {"cell_angstrom": [10.5, 10.5, 28.0], "elements": "O O O Si O O Si Si O O O O O O Si O O Si Si O O O Si O O Si Si Si Si O O O Si Si O O O O O O O O O Si O Si O O O O O O Si Si Si O Si O Si O Si O O Si O Si Si O O O O O O O Hf Hf O O O Hf O O O Hf O Hf Hf O O O O Hf O Hf O O Hf O Hf O Hf O O Hf O Hf O O O O O O Hf O O O O Hf Hf Hf O O O O O Hf O Hf O O O Hf Hf Hf O O Hf O Hf O O O O O O Sn O O O Sn Li Li O", "tags": "010101000100110001111001111100000010100001110011001100111000000011110011212111122111122221111111211112222122122221112211222111121211211221221121111111111", "positions_angstrom": [[1.491, 1.993, 9.01], [2.251, 4.213, 10.37], [9.067, 2.102, 5.504], [1.459, 10.264, 12.656], [9.126, 8.83, 7.662], [2.599, 7.623, 10.193], [10.117, 4.784, 8.386], [3.852, 3.66, 6.673], [1.049, 8.034, 7.728], [1.318, 8.704, 12.225], [8.272, 7.332, 5.661], [5.706, 0.946, 8.231], [7.126, 2.072, 10.039], [0.291, 10.198, 9.049], [5.2, 6.271, 7.288], [8.322, 10.027, 5.466], [3.523, 3.583, 8.233], [0.464, 1.042, 9.904], [0.896, 4.71, 11.055], [9.613, 2.502, 14.145], [0.097, 1.731, 16.424], [2.605, 4.09, 5.761], [10.39, 8.672, 8.664], [5.41, 0.629, 11.965], [9.573, 4.953, 13.937], [8.294, 1.901, 11.157], [6.586, 0.351, 17.167], [9.536, 3.632, 13.0], [1.323, 4.971, 6.135], [8.034, 4.657, 5.858], [4.728, 7.453, 6.282], [4.507, 6.543, 8.735], [7.152, 0.854, 8.982], [3.943, 8.838, 6.578], [5.023, 8.589, 10.463], [4.949, 4.838, 6.583], [10.182, 4.803, 9.966], [9.481, 3.463, 7.682], [6.614, 1.457, 5.785], [8.233, 0.871, 7.763], [0.058, 4.29, 5.396], [7.391, 9.948, 9.71], [2.984, 0.284, 12.734], [3.996, 7.947, 9.439], [1.112, 4.947, 7.763], [1.286, 8.006, 6.116], [9.607, 1.857, 10.175], [3.59, 2.014, 10.6], [4.82, 10.1, 6.151], [6.773, 6.34, 7.549], [8.301, 3.3, 12.01], [10.432, 7.856, 10.063], [9.26, 3.594, 6.064], [5.319, 1.043, 6.641], [2.76, 2.925, 9.524], [0.881, 0.653, 11.427], [4.011, 1.387, 12.061], [9.29, 6.03, 7.746], [9.034, 8.709, 6.037], [0.013, 8.662, 5.388], [8.076, 6.075, 6.665], [2.578, 8.879, 5.727], [1.52, 6.485, 5.638], [8.101, 0.973, 6.14], [0.673, 10.384, 14.091], [1.245, 7.625, 11.034], [6.603, 7.148, 13.688], [7.809, 7.123, 14.889], [3.565, 8.89, 8.156], [4.25, 2.17, 6.245], [4.159, 2.514, 13.229], [10.317, 8.55, 16.325], [6.888, 5.383, 21.906], [8.291, 1.267, 19.713], [4.176, 5.62, 22.006], [0.862, 10.337, 16.168], [0.047, 5.894, 16.367], [8.05, 7.015, 17.608], [1.674, 3.594, 15.503], [4.293, 1.717, 22.045], [8.2, 0.268, 22.048], [4.83, 8.362, 17.527], [5.491, 3.67, 18.612], [3.818, 10.021, 17.871], [3.951, 3.238, 16.71], [6.958, 7.31, 21.22], [1.394, 3.576, 20.437], [5.255, 7.333, 22.439], [10.474, 3.5, 22.025], [7.428, 9.463, 16.996], [5.486, 7.782, 14.714], [6.62, 3.758, 16.946], [5.306, 0.448, 16.152], [9.138, 8.668, 18.088], [0.245, 1.899, 19.847], [6.292, 5.732, 13.102], [9.551, 9.091, 21.841], [8.439, 4.406, 16.514], [1.564, 7.09, 17.25], [0.008, 7.264, 18.724], [9.354, 1.959, 18.132], [8.017, 8.068, 22.612], [8.303, 6.193, 20.075], [9.166, 5.12, 21.6], [5.683, 1.967, 20.612], [2.05, 2.623, 17.2], [2.707, 2.127, 20.964], [4.886, 5.407, 20.191], [10.03, 10.48, 17.985], [2.322, 5.033, 21.443], [2.971, 0.009, 22.205], [8.475, 9.024, 20.131], [6.378, 3.889, 20.458], [0.047, 3.66, 17.821], [3.32, 9.55, 19.84], [1.063, 6.17, 11.72], [10.25, 6.78, 22.086], [4.166, 8.947, 21.675], [10.268, 3.832, 15.628], [4.364, 2.036, 15.181], [4.624, 3.668, 22.52], [5.484, 0.028, 22.166], [8.011, 3.307, 21.504], [5.742, 5.625, 16.976], [7.565, 1.661, 17.07], [9.229, 5.436, 18.249], [2.218, 0.88, 18.5], [9.378, 1.812, 21.382], [2.978, 5.943, 16.61], [0.198, 0.362, 21.993], [2.239, 9.004, 16.992], [3.978, 5.152, 18.126], [6.82, 0.127, 20.54], [6.289, 7.533, 16.507], [8.005, 3.831, 18.885], [2.869, 7.36, 21.901], [1.68, 0.231, 20.472], [7.158, 8.29, 12.641], [1.286, 6.838, 20.694], [5.791, 8.781, 20.272], [2.534, 3.84, 18.785], [0.028, 5.093, 20.022], [0.828, 8.807, 20.808], [2.73, 0.926, 16.035], [8.145, 0.594, 12.089], [9.834, 7.069, 14.538], [2.508, 6.571, 19.016], [0.424, 3.647, 12.151], [5.778, 0.313, 18.581], [6.495, 9.616, 11.417], [9.308, 0.711, 13.597], [5.952, 4.013, 13.392], [6.066, 3.062, 15.164]]}, "structure_after_r2SCAN": {"cell_angstrom": [10.5, 10.5, 28.0], "elements": "O O O Si O O Si Si O O O O O O Si O O Si Si O O O Si O O Si Si Si Si O O O Si Si O O O O O O O O O Si O Si O O O O O O Si Si Si O Si O Si O Si O O Si O Si Si O O O O O O O Hf Hf O O O Hf O O O Hf O Hf Hf O O O O Hf O Hf O O Hf O Hf O Hf O O Hf O Hf O O O O O O Hf O O O O Hf Hf Hf O O O O O Hf O Hf O O O Hf Hf Hf O O Hf O Hf O O O O O O Sn O O O Sn Li Li O", "tags": "010101000100110001111001111100000010100001110011001100111000000011110011212111122111122221111111211112222122122221112211222111121211211221221121111111111", "positions_angstrom": [[1.491, 1.993, 9.01], [2.246, 4.191, 10.391], [9.067, 2.102, 5.504], [1.509, 10.246, 12.582], [9.126, 8.83, 7.662], [2.572, 7.571, 10.153], [10.117, 4.784, 8.386], [3.852, 3.66, 6.673], [1.049, 8.034, 7.728], [1.368, 8.689, 12.196], [8.272, 7.332, 5.661], [5.706, 0.946, 8.231], [7.126, 2.059, 10.06], [0.276, 10.203, 9.06], [5.2, 6.271, 7.288], [8.322, 10.027, 5.466], [3.523, 3.583, 8.233], [0.455, 1.054, 9.887], [0.892, 4.721, 11.048], [9.644, 2.464, 14.082], [0.233, 1.454, 16.351], [2.605, 4.09, 5.761], [10.39, 8.672, 8.664], [5.434, 0.637, 12.01], [9.704, 4.969, 14.042], [8.302, 1.916, 11.169], [6.715, 0.121, 17.139], [9.53, 3.672, 13.006], [1.323, 4.971, 6.135], [8.034, 4.657, 5.858], [4.728, 7.453, 6.282], [4.507, 6.543, 8.735], [7.152, 0.854, 8.982], [3.943, 8.838, 6.578], [4.947, 8.608, 10.476], [4.949, 4.838, 6.583], [10.179, 4.796, 9.972], [9.481, 3.463, 7.682], [6.614, 1.457, 5.785], [8.233, 0.871, 7.763], [0.058, 4.29, 5.396], [7.395, 9.934, 9.695], [3.018, 0.298, 12.729], [3.966, 7.93, 9.416], [1.112, 4.947, 7.763], [1.286, 8.006, 6.116], [9.623, 1.898, 10.208], [3.609, 2.018, 10.589], [4.82, 10.1, 6.151], [6.773, 6.34, 7.549], [8.284, 3.33, 12.046], [10.414, 7.861, 10.071], [9.26, 3.594, 6.064], [5.319, 1.043, 6.641], [2.758, 2.928, 9.508], [0.903, 0.667, 11.413], [4.034, 1.403, 12.033], [9.29, 6.03, 7.746], [9.034, 8.709, 6.037], [0.013, 8.662, 5.388], [8.076, 6.075, 6.665], [2.578, 8.879, 5.727], [1.52, 6.485, 5.638], [8.101, 0.973, 6.14], [0.726, 10.34, 14.028], [1.237, 7.604, 11.006], [6.516, 7.073, 13.578], [7.766, 7.236, 14.77], [3.565, 8.89, 8.156], [4.25, 2.17, 6.245], [4.225, 2.506, 13.231], [10.444, 8.169, 16.032], [7.037, 5.117, 21.873], [8.457, 0.957, 19.662], [4.325, 5.354, 21.973], [1.011, 10.079, 16.011], [0.345, 5.554, 16.449], [8.404, 6.751, 17.285], [1.868, 3.308, 15.456], [4.442, 1.452, 22.012], [8.349, 0.003, 22.015], [4.888, 8.132, 17.523], [5.718, 3.427, 18.554], [3.935, 9.832, 17.842], [4.128, 2.954, 16.697], [7.106, 7.045, 21.186], [1.543, 3.31, 20.404], [5.403, 7.067, 22.406], [10.623, 3.235, 21.992], [7.542, 9.195, 17.071], [5.413, 7.554, 14.718], [6.83, 3.544, 16.874], [5.483, 0.216, 16.08], [9.269, 8.434, 18.148], [0.383, 1.635, 19.8], [6.402, 5.607, 13.084], [9.699, 8.825, 21.808], [8.618, 4.346, 16.405], [1.841, 6.855, 17.248], [0.167, 7.04, 18.666], [9.529, 1.645, 18.102], [8.166, 7.803, 22.579], [8.452, 5.927, 20.042], [9.315, 4.854, 21.566], [5.832, 1.701, 20.579], [2.253, 2.342, 17.178], [2.856, 1.861, 20.93], [5.035, 5.141, 20.158], [10.225, 10.122, 17.848], [2.471, 4.767, 21.41], [3.12, -0.256, 22.172], [8.624, 8.758, 20.097], [6.527, 3.623, 20.424], [0.18, 3.36, 17.763], [3.457, 9.306, 19.793], [1.048, 6.171, 11.731], [10.398, 6.514, 22.052], [4.314, 8.681, 21.642], [10.492, 3.502, 15.596], [4.532, 1.832, 15.102], [4.772, 3.402, 22.487], [5.633, -0.238, 22.132], [8.16, 3.041, 21.471], [5.95, 5.421, 16.987], [7.733, 1.408, 17.036], [9.445, 5.119, 18.281], [2.368, 0.661, 18.48], [9.526, 1.546, 21.349], [3.224, 5.708, 16.591], [0.347, 0.097, 21.96], [2.333, 8.788, 16.961], [4.172, 4.869, 18.123], [6.969, -0.139, 20.506], [6.29, 7.349, 16.45], [8.238, 3.527, 18.798], [3.018, 7.095, 21.868], [1.828, -0.035, 20.439], [6.971, 8.276, 12.601], [1.435, 6.572, 20.661], [5.94, 8.516, 20.239], [2.68, 3.596, 18.744], [0.192, 4.833, 19.98], [0.977, 8.541, 20.775], [2.874, 0.655, 15.993], [8.152, 0.608, 12.094], [9.426, 6.498, 15.382], [2.684, 6.31, 18.998], [0.416, 3.689, 12.185], [5.893, 0.092, 18.544], [6.436, 9.616, 11.346], [9.372, 0.66, 13.5], [5.94, 3.895, 13.245], [6.229, 2.843, 15.123]]}, "run_times": ["melt and quench of 2 cells with the learned potential PET-MAD, 64 runs (153 atoms): 2,410 to 6,810 s each on 4 vCPUs (AMD EPYC, Intel Xeon).", "r²SCAN relaxation, 128 runs (153 atoms): 100 to 807 s each on 16 vCPUs (AMD EPYC, Intel Xeon).", "HSE06 single point, 4 runs (153 atoms): 536 to 932 s each on 16 vCPUs (AMD EPYC, Intel Xeon)."]}